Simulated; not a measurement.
{"formula": "SnF4", "space_group": "I4_1/amd", "property": "large polarons", "method": {"name": "r²SCAN, by Fröhlich's model and Feynman's solution of it, from the band masses, the Born charges and the vibrations at Γ", "program": "dft", "known_error": "In our tests on six simple semiconductors and halides, the electrons' coupling lay within 20% of the value that follows from measurements in five (listed by Devreese, arXiv:cond-mat/0004497) and was half of it in CuCl (whose measured phonon we took from memory), and holes, edges of d or f bands and compounds of Pb, Bi or Po weren't tested."}, "notes": ["Spin–orbit coupling is left out. Where an edge is made of the levels of Sn, other than s levels, it can change that carrier's mass severalfold, and the other values change with the mass.", "Masses are in electron masses, at the polar phonons' energy from each band edge, and α is the Fröhlich coupling. The model leaves out short-range forces, which can trap a carrier whatever its α.", "Here k is in the reciprocal vectors of the cell that is given.", "The remaining notes are on the crystal's structure and ground state.", "The gap of a halide in r²SCAN is typically 25 to 35% too narrow, by our tests."], "values": {"electron_frohlich_coupling": 3.21, "electron_polaron_binding_meV": 166, "electron_polaron_mass_m_e": 0.97, "hole_frohlich_coupling": 8.78, "hole_polaron_binding_meV": null, "hole_polaron_mass_m_e": null, "mean_longitudinal_polar_phonon_meV": 49}, "structure": {"origin_choice": 2, "cell": {"a": 6.36, "c": 5.83}, "sites": [["Sn", "4a", 0, 0.75, 0.125], ["F", "16h", 0, 0.0574, 0.1915]], "relaxed_in": "r²SCAN", "starting_structure": "a calculated one from the Open Quantum Materials Database"}, "ground_state": {"method": "r²SCAN", "program": "dft", "energy_above_hull_meV_per_atom": 7, "magnetic_order": "none"}, "notes_on_the_results": {"notes": ["ε∞ is 2.50 and ε₀ is 7.92, and 1/ε∞ − 1/ε₀, as a mean over directions, is 0.275. The longitudinal polar modes that screen most lie between 33 and 74 meV.", "Electrons, at Γ: the conductivity mass is 0.48, and α uses ⟨√m⟩² = 0.48. Summed over the polar modes, α is 3.21, and with a mean phonon of 49 meV the length √(ħ/2mω) is 12.7 Å. The polaron is bound by 166 meV, and its mass is 0.97.", "Holes, at Γ: the conductivity mass is 2.9, and α uses ⟨√m⟩² = 3.7. Summed over the polar modes, α is 8.78, and with a mean phonon of 49 meV the length √(ħ/2mω) is 4.6 Å. The polaron is bound by 545 meV, and its mass is 380. With the band's anisotropy, the coupling adds to the polaron's mass, to first order, as α = 14.15 would in a round band. By direction and band, the masses run from about 0.74 to 11 or more, so one mass stands for them only roughly. The polaron's binding and mass count as no value, since so strongly coupled a carrier may well trap itself and hop, which a large polaron's model doesn't describe. Many carriers would lie further from the edge than the band was followed, so the conductivity mass and the polaron's mass are rough. Another valley at a point near k = (0.42, 0.36, 0.47), 0.07 eV further from the gap, is left out.", "Each band within 0.12 eV of an edge is calculated out to 0.4 Å⁻¹ from it, and interpolated smoothly between the calculated directions. The conductivity mass is from the carriers' mean squared speed in those bands, by Boltzmann's weights. Their kT is set to two fifths of the phonons' energy, so that a parabolic band's current would be carried at that energy.", "For the coupling and the range of masses, a band is taken as a parabola in each direction, which understates α and the polaron's mass where it flattens further out. Where it doesn't reach the phonons' energy, the parabola is fitted where it comes nearest to that, and is rough. In the coupling, a split-off band counts by its Boltzmann factor at 300 K, or is left out if it's over 0.04 eV away and flat in some direction. A polaron's mass is the conductivity mass times the factor that Feynman's whole solution gives for the ellipsoid that best fits its band.", "The remaining notes are on the crystal's structure and ground state.", "The crystal lies 7 meV per atom above another structure of this formula, a measured one (COD 1528582) in space group I4/mmm."]}, "run_times": {"this_property": ["r²SCAN DFPT Γ-point phonons, permittivity and Born charges with their ground state (10 atoms, 72 k-points, further k-points of its own for the field's response): 53 s on 4 vCPUs (Intel Xeon).", "r²SCAN single point with band energies, 4 runs (10 atoms, 72 k-points): from 6 s to 7 s (both of those: bands at 27 k-points) on 4 vCPUs (Intel Xeon), summing to 26 s.", "r²SCAN single point with band energies, 4 runs (10 atoms, 72 k-points, bands at 17 k-points): 4 to 16 s each on 4 vCPUs (Intel Xeon), summing to 37 s.", "Together these used 7.7 vCPU-minutes."]}}